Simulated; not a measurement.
{"formula": "Ag3VSe3S", "space_group": "R3m", "property": "point defect", "of": {"defect": "Yb on Ag's site"}, "method": {"name": "r²SCAN+rVV10 supercell at one k-point, searched from several starting structures in PBEsol, corrected for its size, and set against HSE06's band edges", "program": "VASP 6.6.1, with our DFT code for the band edges and the permittivity, and pydefect 0.10.1 for the correction", "known_error": "Levels of a 4f shell weren't checked against measurement, but in r²SCAN Eu's lay 1.1 and 2.9 eV nearer the valence band, in two crystals, than an empirical model of spectra puts them; formation energies were 0.5 eV off for Schottky and Frenkel pairs, nearly all in halides, and a like calculation of neutral oxygen vacancies was 0.8 eV off."}, "notes": ["Charges from +1 to −1 were calculated, in a supercell of 48 atoms whose images lie 10.3 Å apart. There, at one mean-value k-point, away from Γ, VASP relaxed 13 defect structures with PBEsol, and then, with r²SCAN+rVV10, the best at each charge that the defect held. A relaxation stops, often at its first step in the second functional, once it is predicted to gain under 4 meV more in the first or 8 meV in the second, and that gain is counted. One that runs out of steps may have up to 50 meV left. The size correction (after Kumagai and Oba) uses a static permittivity of 6.5 to 6.9 by axis.", "Only the nearest neighbours are listed, so longer bonds may be left out.", "The remaining notes are on the crystal's structure and ground state.", "r²SCAN+rVV10 puts Cu's and Ag's filled d levels too high, so such a compound's gap is typically 0.6 to 1.1 eV too narrow, and can close."], "caution": "Some of these results are doubtful; see the notes after them.", "structure": {"cell": {"a": 8.378, "c": 10.852}, "sites": [["Ag", "9b", 0.1674, 0.8326, 0], ["V", "3a", 0, 0, 0.1655], ["Se", "9b", 0.1562, 0.8438, 0.2374], ["S", "3a", 0, 0, 0.9614]], "relaxed_in": "r²SCAN+rVV10", "starting_structure": "a calculated one from the Open Quantum Materials Database"}, "values": {"stable_charges": null, "transition_levels": null, "formation_energy_with_fermi_level_at_valence_band_top_eV": null, "formation_energy_with_fermi_level_in_mid_gap_eV": null}, "ground_state": {"method": "r²SCAN+rVV10", "program": "our DFT code", "energy_above_hull_meV_per_atom": 92, "magnetic_order": "none"}, "notes_on_the_results": {"notes": ["The band edges are HSE06's, by our DFT code, 1.5 eV apart. Aligned by the mean electrostatic potential, HSE06's valence-band top lies 0.30 eV below r²SCAN+rVV10's, and its conduction-band bottom 0.49 eV above r²SCAN+rVV10's, whose gap is 0.75 eV with the supercell's settings. Unless it is said below, a deep level stays put while those edges move, so its depth changes by that edge's shift.", "The defect's levels aren't settled, since at a charge of +1, 0 and −1 a run didn't finish or didn't settle.", "The study goes on without counting those runs of the defect, so none of the numbers below is settled. As the Fermi level rises through the gap, the defect's charge goes from +1 to 0. (+1/0) lies 0.16 eV above the valence-band top and 1.39 eV below the conduction-band bottom.", "At a charge of +1, it has 1 S at 2.59 Å and 3 Se at 2.72 Å, where Ag had 1 S at 2.46 Å and 3 Se at 2.57 Å. At a charge of 0, with one unpaired electron and 84% of the atoms' spin on two V and one Yb, it has 1 S at 2.57 Å and 3 Se at 2.69 Å, where Ag had 1 S at 2.46 Å and 3 Se at 2.57 Å.", "Formation energy, not settled: 1.54 eV with the Fermi level in mid-gap (1.38 eV at the valence-band top and 1.54 eV at the conduction-band bottom), under the conditions of growth that favour the defect most, with chemical potentials, counted from the elements at 0 K, of −4.78 eV for Yb and −0.16 eV for Ag, in equilibrium with solid AgSe₂ (structure by analogy), solid Ag₂Se from the Materials Project and solid Yb₃Se₄ (structure by analogy). These energies put the crystal 92 meV per atom above its competing phases of other formulas, so it is taken as level with them, which narrows the chemical potentials' range or fixes them.", "At a charge of +1 the defect can capture an electron from the conduction-band bottom, which frees 1.39 eV. Its luminescence isn't settled, since its levels aren't, so these numbers are only for information. The atoms then move, by 1.8 amu^½ Å in mass-weighted distance, and give 0.10 eV to phonons, so the emission peaks at 1.29 eV. Of that relaxation, 0.02 eV is the correction for the cell's size, mostly for the ions' polarisation beyond it. The motion and its forces are only those within the cell. They relax too little within the cell for the phonons' energy to be told from noise, but by a classical estimate the band is 0.17 eV wide at half its height at 300 K. As it came, that energy is 29 meV, for a Huang–Rhys factor of 3.5, which is only for information. The two states' parabolas cross 4.2 eV up, which is the classical barrier to capture without light. Any error in HSE06's gap passes into these energies.", "At a charge of +1, 0 and −1 at least one starting structure didn't settle, or rearranged the whole cell, and is left out. Where Yb has a partly filled d or f shell, its levels are less sure, since r²SCAN misplaces such a shell. Spin–orbit coupling is left out, though it is strong in the f shell of Yb. At a charge of −1 the extra electrons spread widely from each of the search's usual starting structures that settled in PBEsol, whose conduction band lies too low. A DX centre isn't ruled out."]}, "run_times": {"this_property": ["Our DFT code, r²SCAN single point, 2 runs (8 atoms): 10 s (54 k-points) and 15 s (196 k-points) on 4 vCPUs (AMD EPYC).", "Our DFT code, r²SCAN single point with band energies, 3 runs (8 atoms, 108 k-points): from 9 s (bands at 8 k-points) to 44 s (bands at 26 k-points) on 4 vCPUs, summing to 85 s.", "Our DFT code, HSE06 single point with band energies (8 atoms, 80 k-points, bands at 3 k-points): 2.4 min on 16 vCPUs (Intel Xeon).", "Our DFT code, r²SCAN single point with band energies (8 atoms, 108 k-points, bands at 4 k-points): 11 s on 4 vCPUs (Intel Xeon).", "Our DFT code, r²SCAN DFPT Γ-point phonons, permittivity and Born charges with their ground state (8 atoms, 108 k-points, further k-points of its own for the field's response): 53 s on 16 vCPUs (Intel Xeon).", "pydefect, finite-size charge corrections, 6 runs: 2 to 3 s each on 4 vCPUs, summing to 14 s.", "Its runs, timed or not, include those on the perfect crystal, and any on an element, but not those behind its hull of competing phases."]}}